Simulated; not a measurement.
{"formula": "Nb2ZnIn", "space_group": "I4/mmm", "property": "orbital make-up of the electronic states", "method": {"name": "r²SCAN, with Löwdin's projections of the states", "program": "our DFT code", "known_error": "In our tests on 61 crystals, our DFT code and VASP agreed within 0.05 eV on a centre and 1 point on a share nine times in ten, but another choice of orbitals often changes a share by 10 to 60% of itself, and typically moves a centre by 0.1 eV, or by 0.3 for an early metal's d and 0.7 for a metal's p."}, "notes": ["Our DFT code projects the states on free atoms' orbitals, made orthogonal by Löwdin's method, and our own script averages over energy, so counts and shares are approximate.", "A shell's centre is the mean energy of the middle 80% of its filled states, over all its element's atoms, and its marks are the means around their 10% and 90% points. Its count includes its share of the bonds, so a formally empty shell has one too.", "In our tests against measurement (in arXiv:1505.05245 and arXiv:2007.11150), r²SCAN put the d states of Zn and Cd 1.6 to 3.2 eV too high.", "Energies are from the Fermi level, and states are counted down to −17 eV. A shell may have gaps between its marks, so its centre is a mean and needn't be a level. Weight in a distant band can pull a mark far out, and the centre too.", "Densities of states are of both spins, and are converged to about 5%, except beside narrow peaks and in dips. Those at the Fermi level are averaged over about 0.1 eV, so beside a steep edge they take in its tail.", "The rest of the states lies in shells that aren't named, such as most elements' outer s, or in no orbital, as between the atoms. Most metals' empty p shells aren't projected on, so their neighbours' counts and shares take in part of that weight.", "These states are calculated without spin–orbit coupling, which would split In 5p."], "values": {"filled_shells": {"Nb 4d": {"electrons_per_atom": 4.4, "centre_eV": -2.03, "lower_mark_eV": -4.8, "upper_mark_eV": -0.6}, "Zn 3d": {"electrons_per_atom": 9.9, "centre_eV": -7.5, "lower_mark_eV": -7.7, "upper_mark_eV": -7.3}, "In 5s": {"electrons_per_atom": 1.1, "centre_eV": -6.73, "lower_mark_eV": -8.7, "upper_mark_eV": -3.3}, "In 5p": {"electrons_per_atom": 2.6, "centre_eV": -3.15, "lower_mark_eV": -6.6, "upper_mark_eV": -1.0}}, "states_at_the_fermi_level_per_eV_per_atom": 0.35, "mean_states_per_eV_per_atom_in_ranges_from_the_fermi_level": {"−1.5 to 0 eV": 0.69, "−0.3 to 0 eV": 0.39, "0 to 0.3 eV": 0.32, "0 to 1.5 eV": 0.56}, "shares_at_the_fermi_level_percent": {"Nb 4d": 84, "In 5p": 7, "In 5s": 2, "Zn 3d": 1, "the rest": 7}, "states_at_the_fermi_level_per_eV_per_atom_of_its_element": {"Nb 4d": 0.59, "Zn 3d": 0.012, "In 5s": 0.022, "In 5p": 0.091}}, "structure": {"cell": {"a": 3.999, "c": 8.843}, "sites": [["Nb", "4d", 0, 0.5, 0.25], ["Zn", "2a", 0, 0, 0], ["In", "2b", 0, 0, 0.5]], "relaxed_in": "r²SCAN", "starting_structure": "a calculated one from the Alexandria database"}, "ground_state": {"method": "r²SCAN", "program": "our DFT code", "energy_above_hull_meV_per_atom": 48, "magnetic_order": "none"}, "notes_on_the_results": {"notes": ["Within 1.5 eV of the Fermi level the density of states, per eV and atom and averaged over about 0.1 eV, is highest (1.08) at −0.85 eV. Within 1.5 eV of the Fermi level it is lowest (0.29) at +0.25 eV."]}, "run_times": {"this_property": ["Our DFT code, r²SCAN single point with density of states (4 atoms, 10×10×10 k-mesh, 18×18×18 k-mesh for the density of states): 26 s on 4 vCPUs (AMD EPYC)."]}}